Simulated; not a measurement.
{"formula": "CaAl2Se2S2", "space_group": "Cccm", "property": "electronic permittivity and Born charges", "method": {"name": "HSE06 perturbation theory, with the ions held, on the structure from r²SCAN", "program": "dft", "known_error": "In our tests of HSE06 on 19 crystals without moments, the electronic permittivity was typically 2% from the measured one, and at worst 35% too low."}, "notes": ["The indices and the reflectance, at normal incidence, hold well below the gap and above the vibrations, and the polarisability is by Clausius and Mossotti's relation. A single permittivity is a mean over directions, and the single index and the reflectance follow from the mean electronic permittivity. The principal indices are listed lowest first, and the birefringence is their spread.", "Tensors have x along a and y in the plane of a and b, and a Born tensor is that of the atom at its site's listed position, with a row for each direction of the field.", "The structure's stability wasn't tested in HSE06.", "The remaining notes are on the crystal's structure and ground state.", "The gap in r²SCAN is typically 20 to 30% too narrow, by our tests."], "caution": "Some of these results are doubtful; see the notes after them.", "values": {"electronic_permittivity": 4.81, "refractive_index": 2.19, "principal_refractive_indices": [2.101, 2.192, 2.28], "birefringence": 0.18, "reflectance_below_the_gap": 0.139, "electronic_polarisability_Å3_per_formula_unit": 22.2, "electronic_permittivity_tensor": [[5.2, 0, 0], [0, 4.41, 0], [0, 0, 4.8]], "born_charges_e": [{"site": "Ca", "mean": 2.62, "tensor": [[2.01, 0, 0], [0, 3.0, 0], [0, 0, 2.84]]}, {"site": "Al", "mean": 2.49, "tensor": [[3.29, 0.22, 0], [0.01, 1.95, 0], [0, 0, 2.23]]}, {"site": "Se", "mean": -1.79, "tensor": [[-1.98, -0.32, 0], [-0.33, -1.41, 0], [0, 0, -1.99]]}, {"site": "S", "mean": -2.01, "tensor": [[-2.31, -0.16, 0], [-0.2, -2.04, 0], [0, 0, -1.66]]}]}, "structure": {"cell": {"a": 6.097, "b": 10.327, "c": 10.559}, "sites": [["Ca", "4a", 0, 0, 0.25], ["Al", "8l", 0.0075, 0.2639, 0], ["Se", "8k", 0.25, 0.25, 0.3289], ["S", "8l", 0.227, 0.0849, 0]], "relaxed_in": "r²SCAN", "starting_structure": "a calculated one, made by putting other elements into a structure from the Materials Project or the Crystallography Open Database and relaxing it with the learned potential PET-OMat"}, "ground_state": {"method": "r²SCAN", "program": "dft", "energy_above_hull_meV_per_atom": 15, "magnetic_order": "none"}, "notes_on_the_results": {"notes": ["Those differ slightly, which adds to the error of any difference between the runs, and can by itself fail a check.", "The field's k-mesh was a little too coarse. So HSE06's response is corrected by two thirds of the change that r²SCAN shows from that mesh to a converged one, since HSE06's electronic permittivity changed by about that share in our tests. Uncorrected, the mean electronic permittivity is 4.68."]}, "run_times": {"this_property": ["HSE06 single point (14 atoms, 8 k-points): 12 s on 16 vCPUs (Intel Xeon).", "HSE06 DFPT permittivity and Born charges with their ground state (14 atoms, 8 k-points): 11 min on 16 vCPUs (Intel Xeon).", "r²SCAN DFPT permittivity and Born charges with their ground state (14 atoms, 8 k-points): 2.2 min on 4 vCPUs (Intel Xeon).", "r²SCAN DFPT permittivity and Born charges with their ground state (14 atoms, 32 k-points, further k-points of its own for the field's response): 16 s on 16 vCPUs (AMD EPYC).", "Together these used 3.2 vCPU-hours."]}}